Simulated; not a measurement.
{"property": "capture of carriers at a defect's level", "host": "α-Al₂O₃", "formula": "Al2O3", "space_group": "R-3c", "defect": "Mg on a site of Al next to a vacancy of Al", "symbol": "Mg_Al–v_Al", "level": "(-2/-3)", "series": ["Capture at the levels of Mg_Al–v_Al in α-Al₂O₃", "Capture at the (-2/-3) level of Mg_Al in α-Al₂O₃, alone and with a neighbouring defect", "Capture at the (-2/-3) level of v_Al in α-Al₂O₃, alone and with a neighbouring defect"], "method": "Every value is calculated by DFT, and not measured, in our plane-wave PAW DFT code. Each is under its method's name: the screened hybrid HSE06; DD-r²SCAN, which is r²SCAN with a share of 1/ε∞ = 0.322 of unscreened exact exchange; the middle-range hybrid HISS; or plain r²SCAN, whose gap is too narrow. The cell has 190 sites, on r²SCAN's lattice, with one mean-value k-point and smooth cutoffs centred on 510 eV (HSE06 and HISS) and 540 eV (DD-r²SCAN and r²SCAN). Each charge's start came from a search of many sites, shapes and spins in r²SCAN and HSE06, on an earlier build. HSE06 relaxed those starts. To find two states that a downhill path joins, one charge's structure is then given the other charge and relaxed. Each method relaxed both states at those spins, and followed each along the line through the minima, with closed shells kept unpolarised. Lower electronic states were searched for at both minima's structures, and not at the other points. The points take a looser SCF tolerance than the default, which moved a test's energy by under 0.2 meV. Where the carrier leaves its orbital on the defect, the difference of the two curves is extended as a straight line. Levels have Kumagai and Oba's correction (Phys. Rev. B 89, 195205), and count from that method's own band edges. The ions beyond the cell are added, as a second vibration that a point charge displaces, to the relaxation energies, Huang–Rhys factors, light, barriers and cross-sections. Cross-sections follow Alkauskas, Yan and Van de Walle (Phys. Rev. B 90, 075202), on each method's anharmonic curves. All take HSE06's electron–phonon coupling with the bands within 26 meV of the edge, uncorrected for the cell's charge, and a point charge's Sommerfeld factor at HSE06's harmonic mean mass. That analysis is by our own code. There is no spin–orbit coupling, dispersion term, vibrational entropy or narrowing of the gap by vibrations.", "lab_check": {"result": "This kind missed most of the marks that were set before it was compared with measurements. Only its levels passed. The figures are HSE06's, mostly for Si, Ge and GaN, and no gate oxide or silicon nitride was checked.", "levels": "Passed in HSE06 and DD-r²SCAN, and missed in the other two. 55 of 57 were found, and missed by 0.13 eV on average (10% of the gap), and by up to 0.67. DD-r²SCAN's missed by 0.13, HISS's by 0.18 and r²SCAN's by 0.28. Differences within a host missed by 0.14 eV, which is 90% of their mean size, though those over 0.2 eV had the right sign in 93% of pairs. The only three in oxides (Ga₂O₃ and ZnO) were all about 0.4 eV too shallow (34 to 71% of their depth). HSE06's gaps of GaN and AlN are 8% too narrow, and the other hybrids' 5 to 16% too wide. Oxides' gaps may be further off.", "relaxation_energies": "Missed. 20 were too large by 0.17 eV on average (53% of the measured mean), as an offset and not a factor, and the other hybrids' were larger still. In GaN about 0.07 eV of that comes from how the measured ones are defined. Changes within a host were good to 28%, and those over 0.1 eV had the right sign in 96% of pairs. Ten phonon energies were 37% too low, largely as they leave out the ions beyond the cell.", "light": "Missed. All 16 energies were too low, by 0.45 eV on average (17%; DD-r²SCAN's missed by 12% and HISS's by 11%) and by up to 1.3 in ZnO, though changes over 0.2 eV within a host all had the right sign. Ten widths in GaN were within 11% on average, but their order was unreliable.", "cross_sections": "Missed badly. 30 of 44 got a value. The 16 that release under three times their relaxation energy were off by a median factor of 10, and by up to 10⁵. The other 14 were off by a median factor of about 6,000, and by up to 10¹⁰ or more, nearly all too low, as were all 7 at attractive centres.", "barriers": "Missed. The cross-sections' own had a value for only 11, which missed by 0.02 eV on average, or as much as their size. Of the 16 classical barriers on the curves, 8 were under 0.1 eV, and the rest were 0.12 to 2.3 eV. So a high barrier or a small cross-section here doesn't show that the real capture is slow."}, "known_error": "A random sample, of 69 levels of 25 defects, was repeated in HSE06 in a cell about twice as large, at one k-point. In gaps over 2 eV the levels moved by 0.3% of the gap on average, the relaxation energies by 1.5% of their mean and the barriers by 5% of theirs. In narrower gaps those were 1.3%, 7% and 27%, the last mostly in a few cases. Cross-sections typically moved under twofold, but at worst by over 10⁵ (in Ge). By the later, fuller set of those repeats, about one in nine distances between the minima, and one in seven Huang–Rhys factors, moved by 10% or more. Searching 26 crossings in all coordinates changed their barriers by about 20% of their mean, and lowered 5 by over 0.1 eV. In a small cell, VASP's HSE06 repeated 172 sums of the two relaxation energies to 0.3% of their mean in the wider gaps, and to 0.5% in the narrower. In one more it ended in another electronic state, and was 55% higher. A barrier that rests on an extended curve is rough. Searching 61 defects again, with three times the random moves, found a lower state at 7 of their 183 stable charges (4%).", "definitions": "Q is the mass-weighted distance along the straight line from the higher charge's minimum (x = 0) to the lower's (x = 1). A charge's relaxation energy is its energy at the other's structure above its own minimum. Its phonon energy is from the cell's curvature along Q about that minimum, and its Huang–Rhys factor counts the phonons in its relaxation. A barrier on the curves is the least classical energy at which the two states meet, with the carrier at its band's edge. Tunnelling or a crossing off the line can make a real activation energy far lower, and a repulsive centre's field adds to it. Marcus's is (released − λ)²/4λ, for the mean relaxation energy λ, where the two are within twofold. A capture is inverted if it releases more than the final charge's relaxation energy. Light's energies are vertical ones, between the level and that band's edge. They're given where they lie in the gap and both charges keep the carrier on the defect, and don't show that it glows. A width is at half height, for a Gaussian. It takes one vibration along the line for all those in the cell, and so is narrower than they would give wherever soft and stiff ones both take part. A cross-section is for direct capture by many phonons alone, into one final structure, and is the coefficient over √(3kT/m), with the density-of-states mass. It leaves out capture through excited or hydrogen-like states, other vibrations, Auger capture and light, so a real one can be far larger. The carrier is taken to be in its band, though many oxides trap holes by themselves. A host's atom between the sites, with an empty site beside it, has sometimes just swung aside by about 1 Å, with its bonds whole. A small v is a vacancy.", "notes_with_values_in_HSE06_unless_they_name_another_method": ["Some of these results are doubtful; see the notes after them."], "band_gap_eV": {"HSE06": 8.11, "DD-r²SCAN": 10.15, "HISS": 9.45, "r²SCAN": 7.15}, "level_above_valence_band_eV": {"HSE06": 1.85, "DD-r²SCAN": 2.94, "HISS": 2.39, "r²SCAN": 1.23}, "distance_between_the_minima_u½Å": {"HSE06": 1.49, "DD-r²SCAN": 1.6, "HISS": 1.6, "r²SCAN": 0.71}, "longest_move_of_an_atom_Å": {"HSE06": 0.16, "DD-r²SCAN": 0.19, "HISS": 0.19, "r²SCAN": 0.07}, "part_of_each_relaxation_energy_from_ions_beyond_the_cell_eV": 0.39, "states": [{"charge": -2, "net_spin_μB": 2, "structure_in_HSE06": "One Al lies between the sites, with 6 O at 1.86 to 1.94 Å. One Mg lies on a 6-fold site of Al, with 6 O at 1.95 to 2.09 Å. A 6-fold site of Al is empty, 1.95 Å from the Al and 2.71 Å from the Mg. A 6-fold site of Al is empty, 1.90 Å from the Al and 5.06 Å from the Mg. The two empty sites are 3.85 Å apart. Those two atoms are 3.59 Å apart.", "relaxation_is_a_rough_one_from_an_extended_curve_in": "HSE06", "relaxation_energy_eV": {"HSE06": 1.21, "DD-r²SCAN": 1.58, "HISS": 1.56, "r²SCAN": 0.56}, "phonon_energy_meV": {"HSE06": 60, "DD-r²SCAN": 63, "HISS": 63, "r²SCAN": 54}, "Huang_Rhys_factor": {"HSE06": 17.0, "DD-r²SCAN": 23.0, "HISS": 22.0, "r²SCAN": 6.7}}, {"charge": -3, "net_spin_μB": 1, "structure_in_HSE06": "One Al lies between the sites, with 6 O at 1.86 to 1.95 Å. One Mg lies on a 6-fold site of Al, with 6 O at 1.95 to 2.09 Å. A 6-fold site of Al is empty, 1.95 Å from the Al and 2.71 Å from the Mg. A 6-fold site of Al is empty, 1.90 Å from the Al and 5.06 Å from the Mg. The two empty sites are 3.85 Å apart. Those two atoms are 3.58 Å apart.", "relaxation_energy_eV": {"HSE06": 1.47, "DD-r²SCAN": 1.71, "HISS": 1.71, "r²SCAN": 0.65}, "phonon_energy_meV": {"HSE06": 67, "DD-r²SCAN": 68, "HISS": 68, "r²SCAN": 67}, "Huang_Rhys_factor": {"HSE06": 20.0, "DD-r²SCAN": 23.0, "HISS": 23.0, "r²SCAN": 7.4}}], "electron_capture": {"reaction": "Mg_Al–v_Al(-2) + e⁻ → Mg_Al–v_Al(-3)", "centre": "repulsive", "energy_released_eV": {"HSE06": 6.26, "DD-r²SCAN": 7.21, "HISS": 7.06, "r²SCAN": 5.92}, "barrier_rests_on_an_extended_curve_in": "HSE06, DD-r²SCAN, HISS and r²SCAN", "barrier_on_the_curves_eV": {"HSE06": "over 2.5", "DD-r²SCAN": "over 2.5", "HISS": "over 2.5", "r²SCAN": "over 2.5"}, "Marcus's_barrier_eV": {"HSE06": "over 2.5", "DD-r²SCAN": "over 2.5", "HISS": "over 2.5", "r²SCAN": "over 2.5"}, "emitted_light_eV": {"HSE06": 4.79, "DD-r²SCAN": 5.5, "HISS": 5.34, "r²SCAN": 5.28}, "its_width_at_0_K_eV": {"DD-r²SCAN": 0.84, "HISS": 0.84, "r²SCAN": 0.57}, "absorbed_light_that_frees_the_carrier_eV": {"DD-r²SCAN": 8.79, "HISS": 8.62, "r²SCAN": 6.48}, "doubts_on_the_cross_section": "In HSE06 the capture releases over three times its relaxation energy, where one vibration gives far too little, and other routes usually take over. The coupling was taken at a minimum beyond the stretch over which the curves follow one orbital, so it may be another orbital's.", "direct_multiphonon_cross_section_at_300_K_cm²": {"HSE06": "under 1e-24", "DD-r²SCAN": "under 1e-24", "HISS": "under 1e-24", "r²SCAN": "under 1e-24"}, "in_HSE06": {"coupling_eV_per_u½Å": 0.0087, "coupling_taken_at": "Mg_Al–v_Al(-2)", "Sommerfeld_factor_at_300_K": 0.00023}}, "hole_capture": {"reaction": "Mg_Al–v_Al(-3) + h⁺ → Mg_Al–v_Al(-2)", "centre": "attractive", "energy_released_eV": {"HSE06": 1.85, "DD-r²SCAN": 2.94, "HISS": 2.39, "r²SCAN": 1.23}, "barrier_rests_on_an_extended_curve_in": "HSE06, DD-r²SCAN, HISS and r²SCAN", "Marcus's_barrier_eV": {"HSE06": 0.05, "DD-r²SCAN": 0.26, "HISS": 0.09, "r²SCAN": 0.16}, "emitted_light_eV": {"DD-r²SCAN": 1.36, "HISS": 0.83, "r²SCAN": 0.67}, "its_width_at_0_K_eV": {"DD-r²SCAN": 0.75, "r²SCAN": 0.52}, "absorbed_light_that_frees_the_carrier_eV": {"HSE06": 3.33, "DD-r²SCAN": 4.65, "HISS": 4.1, "r²SCAN": 1.87}, "doubts_on_the_cross_section": "The coupling was taken at a minimum beyond the stretch over which the curves follow one orbital, so it may be another orbital's. A value over 2.0e-14 cm² passes what s-wave scattering allows at 300 K, so it only shows that the capture is very fast.", "direct_multiphonon_cross_section_at_300_K_cm²": {"HSE06": 7.7e-14, "DD-r²SCAN": 1e-15, "HISS": 4e-14, "r²SCAN": 7e-15}, "its_range_among_the_hybrids_in_decades": 1.9, "in_HSE06": {"coupling_eV_per_u½Å": 0.043, "coupling_taken_at": "Mg_Al–v_Al(-2)", "Sommerfeld_factor_at_300_K": 46.0, "coefficient_at_300_K_cm³_per_s": 6.2e-07, "cross_section_cm²": {"150 K": 1.4e-13, "450 K": 6.3e-14}, "its_activation_energy_near_300_K_eV": -0.02}}, "agreement_between_methods": {"the_level_lies": {"in the gap's lower half": "HSE06, DD-r²SCAN, HISS and r²SCAN"}, "the_lower_barrier_on_the_curves_is": {"the hole's": "HSE06, DD-r²SCAN, HISS and r²SCAN"}, "the_electron's_capture_is": {"inverted": "HSE06, DD-r²SCAN, HISS and r²SCAN"}, "the_hole's_capture_is": {"inverted": "HSE06, DD-r²SCAN, HISS and r²SCAN"}, "range_of_λ_among_the_hybrids_as_percent_of_its_mean": 19}, "atoms_in_HSE06": {"orbital_that_takes_the_carrier": "By Löwdin's projections at x = 0.5 and one k-point, which can make like atoms differ, it has 66% on O16 (mostly p) and 10% on O19 (mostly p), and 3% on the half of the atoms that is furthest from the defect.", "bonds_and_near_distances_that_change_most_Å_from_-2_to_-3": ["Al3–O18 1.946 → 2.102", "Al2–O16 1.986 → 1.840", "Al3–O16 1.888 → 1.758", "Al4–O16 1.871 → 1.765", "Al2–O17 1.870 → 1.971", "Al4–O20 1.881 → 1.972", "O16–O4 4.054 → 3.999", "O12–O2 3.944 → 3.986", "O12–O14 2.639 → 2.678"], "shortest_distances_between_a_vacancy's_neighbours_Å": ["O–O 2.60 → 2.60 (2.53 in the perfect crystal)", "O–O 2.65 → 2.65 (2.53 in the perfect crystal)", "O–O 2.64 → 2.68 (2.53 in the perfect crystal)", "O–O 2.67 → 2.67 (2.53 in the perfect crystal)", "O–O 2.67 → 2.68 (2.53 in the perfect crystal)", "O–O 2.70 → 2.67 (2.53 in the perfect crystal)"], "columns": "atom | place at x = 0, in Å from the defect's middle | move to x = 1, in Å | moments at x = 0 and 1, in μB | Bader charges likewise", "nearest_atoms": ["Al1 | -0.57 -0.33 -0.61 | 0.00 0.00 0.00 | 0.00 0.00 | 2.58 2.58", "Mg1 | 1.72 1.02 1.79 | 0.00 0.00 0.00 | 0.01 0.01 | 1.75 1.75", "O1 | 0.31 1.02 0.31 | 0.00 0.00 0.00 | 0.00 0.00 | -1.72 -1.72", "O2 | 1.07 -0.45 -1.60 | 0.01 -0.02 0.03 | 0.01 0.00 | -1.72 -1.73", "O3 | 0.17 -1.82 0.39 | 0.00 -0.01 0.01 | 0.01 0.01 | -1.72 -1.72", "O4 | -1.49 -1.71 -1.56 | 0.00 0.00 0.01 | 0.00 0.00 | -1.72 -1.73", "O5 | -1.32 1.16 -1.60 | -0.01 -0.01 0.01 | 0.01 0.00 | -1.72 -1.73", "O6 | -2.22 -0.22 0.36 | 0.00 -0.01 0.01 | 0.00 0.00 | -1.72 -1.73", "O7 | 0.95 -0.42 2.87 | 0.00 0.00 0.00 | 0.76 0.76 | -1.01 -1.02", "O8 | 1.04 2.62 2.69 | 0.00 0.00 0.00 | 0.00 0.00 | -1.72 -1.72", "O9 | 3.54 0.89 2.69 | 0.00 0.00 0.00 | 0.01 0.01 | -1.72 -1.72", "O10 | 2.59 -0.26 0.45 | 0.00 0.00 0.01 | 0.00 0.00 | -1.72 -1.72", "O11 | 2.55 2.35 0.42 | 0.00 0.00 0.00 | 0.00 0.00 | -1.72 -1.72", "O12 | -2.09 -0.33 -3.96 | -0.03 -0.01 0.01 | 0.01 0.00 | -1.70 -1.71", "O13 | -1.31 0.98 2.79 | 0.00 0.00 0.00 | 0.00 0.00 | -1.70 -1.71", "O14 | 0.20 -1.65 -3.97 | 0.00 -0.04 0.02 | 0.02 0.00 | -1.69 -1.71", "O15 | -1.32 -1.67 2.79 | 0.00 0.00 0.00 | 0.03 0.03 | -1.68 -1.69", "O16 | 0.20 1.05 -3.99 | 0.01 -0.07 0.03 | 0.74 0.00 | -1.05 -1.71", "Al2 | -0.62 -0.41 -5.06 | 0.04 0.06 0.11 | 0.01 0.00 | 2.59 2.59", "Al3 | -0.60 2.38 -2.91 | 0.06 -0.13 -0.08 | 0.01 0.00 | 2.59 2.59", "Al4 | 1.91 1.02 -4.75 | -0.10 0.01 0.04 | 0.01 0.00 | 2.58 2.58", "O17 | -1.31 -1.86 -6.02 | 0.01 0.01 0.01 | 0.00 0.00 | -1.73 -1.72", "O18 | -1.31 3.69 -1.66 | 0.01 0.00 0.00 | 0.00 0.00 | -1.73 -1.73", "O19 | 1.07 2.29 -5.98 | 0.04 0.03 -0.08 | 0.10 0.00 | -1.66 -1.73", "O20 | 3.29 1.01 -6.02 | -0.01 0.01 0.01 | 0.00 0.00 | -1.73 -1.73"]}, "curves_in_HSE06": {"columns": "x | Q in u½Å | the cell's energy in eV above its own minimum, of Mg_Al–v_Al(-2) | of Mg_Al–v_Al(-3). Brackets mark a point that the curve leaves out, as one charge's electrons are changing their state there or before it, and a dash one that wasn't obtained.", "points": ["-1.61 | -2.40 | 2.609 | –", "-1.19 | -1.77 | 1.406 | –", "-0.79 | -1.17 | 0.605 | (2.153)", "-0.39 | -0.58 | 0.147 | (1.665)", "0.00 | 0.00 | 0.000 | (1.079)", "0.25 | 0.37 | 0.058 | 0.639", "0.50 | 0.74 | 0.225 | 0.289", "0.75 | 1.12 | 0.477 | 0.073", "1.00 | 1.49 | (0.668) | 0.000", "1.35 | 2.01 | (0.867) | 0.148", "1.69 | 2.52 | (1.333) | 0.612", "2.04 | 3.04 | – | 1.414", "2.39 | 3.56 | – | 2.617"]}, "host_crystal": {"primitive_cell_Å": ["-4.7596 0.0000 0.0000", "2.3798 -4.1219 0.0000", "-2.3798 1.3740 4.3321"], "supercell_matrix": [[-2, -3, -1], [0, 2, -1], [3, 0, -1]], "nearest_image_Å": 12.7, "means_over_directions_in_r²SCAN": {"optical_permittivity": 3.1, "static_permittivity": 10.1, "mean_longitudinal_optical_phonon_meV": 108}, "masses_of_one_band_and_valley_in_HSE06": {"electron": {"density_of_states": 0.38, "harmonic_mean": 0.38}, "hole": {"density_of_states": 2.1, "harmonic_mean": 0.9}}}, "notes_on_the_results": {"notes_with_values_in_HSE06_unless_they_name_another_method": ["In the search for starts this pair at -2 and -3 lay above its separated parts at every Fermi level, so there it isn't bound, and would last only while they can't move.", "In HSE06 the carrier changes its orbital on the defect between the minima. The curves keep to one orbital, so barriers beyond that change are less sure.", "In r²SCAN Mg_Al–v_Al(-2) has a partly filled level, so its values are less sure."]}, "run_times": ["HSE06 relaxation and search for lower electronic states in our DFT code, 3 runs (189 atoms): 23 to 41 s each on one H100.", "HSE06 in our DFT code: both charges' relaxations, the points of both curves, and the searches for lower electronic states (189 atoms): 259 s on one H100.", "HSE06 relaxation of the perfect supercell, and band edges in the primitive cell, in our DFT code (190 atoms): 22 s on one H200.", "HSE06 electron–phonon couplings with the band edges in our DFT code (189 atoms): 81 s on one H100.", "DD-r²SCAN in our DFT code: both charges' relaxations, the points of both curves, and the searches for lower electronic states (189 atoms): 334 s on one H100.", "DD-r²SCAN relaxation of the perfect supercell, and band edges in the primitive cell, in our DFT code (190 atoms): 14 s on one H200.", "HISS in our DFT code: both charges' relaxations, the points of both curves, and the searches for lower electronic states (189 atoms): 378 s on one H100.", "HISS relaxation of the perfect supercell, and band edges in the primitive cell, in our DFT code (190 atoms): 28 s on one H200.", "r²SCAN in our DFT code: both charges' relaxations, the points of both curves, and the searches for lower electronic states (189 atoms): 1,059 s on 32 vCPUs (AMD EPYC 9755).", "r²SCAN relaxation of the perfect supercell, and band edges in the primitive cell, in our DFT code (190 atoms): 12 s on 32 vCPUs (AMD EPYC)."]}